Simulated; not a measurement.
{"formula": "C12H16GaNO5W", "space_group": "P-1", "property": "relaxed structure and formation energy", "method": {"name": "r²SCAN+rVV10", "program": "dft", "known_error": "On molecular and organic crystals with hydrogen in our tests, none with a Hubbard U, it put 14 formation energies 0.1 eV per atom below their measured enthalpies, and made volumes 5% too small, on average. Its competing phases and elements may have used any of our builds. Put on one zero, their energies agreed within 0.13 meV per atom in nine of ten, but about one magnetic run in fifty ended in another state."}, "notes": ["The values with spin–orbit coupling rest on a further run, with no atom moved. All the others leave it out.", "The hull is built from a list of measured and predicted phases of these elements, in the same method. Most of those were relaxed by a learned potential and then loosely by DFT, which in a few left the potential's cell as it was.", "In our tests the cohesive energies of 22 transition metals missed by 0.4 eV per atom on average, and a compound carries its elements' errors in proportion.", "The formation energy leaves out zero-point energy, which matters with so much hydrogen.", "The cohesive energy is relative to free atoms, and not to free molecules.", "An organic compound can lie far above the hull and still keep, since its bonds change only over high barriers.", "The groups are judged by their atoms' distances, and leave out bonds to metals.", "A label such as H1 counts that element's sites, in the structure's order.", "Our list of phases has no other structure of this formula, so none was compared.", "In a crystal of molecules, the gap in r²SCAN+rVV10 was typically 35 to 45% narrower than by G₀W₀ in our tests."], "structure": {"cell": {"a": 6.874, "b": 10.265, "c": 11.245, "alpha": 79.13, "beta": 85.21, "gamma": 73.56}, "sites": [["N", "2i", 0.1954, 0.1591, 0.3013], ["H", "2i", -0.0014, 0.4134, 0.439], ["H", "2i", -0.0093, 0.8979, 0.5542], ["H", "2i", 0.0292, 0.9449, 0.692], ["H", "2i", 0.0833, 0.644, 0.9198], ["H", "2i", 0.1007, 0.4372, 0.1044], ["H", "2i", 0.1367, 0.4823, 0.3166], ["H", "2i", 0.1986, 0.5134, 0.7516], ["H", "2i", 0.145, 0.1401, 0.1259], ["H", "2i", 0.2655, 0.7048, 0.5987], ["H", "2i", 0.2632, 0.2113, 0.461], ["H", "2i", 0.2781, 0.7395, 0.7451], ["H", "2i", 0.3366, 0.2211, 0.1369], ["H", "2i", 0.333, 0.9344, 0.2154], ["H", "2i", 0.3642, 0.9156, 0.4652], ["H", "2i", 0.3885, 0.2748, 0.3288], ["H", "2i", 0.38, 0.9831, 0.7055], ["Ga", "2i", 0.4202, 0.978, 0.3348], ["W", "2i", 0.3928, 0.7501, 0.205], ["C", "2i", 0.0046, 0.8623, 0.6516], ["C", "2i", 0.0267, 0.3573, 0.1444], ["C", "2i", 0.0813, 0.6111, 0.7357], ["C", "2i", 0.0729, 0.3961, 0.3515], ["C", "2i", 0.1222, 0.7537, 0.2952], ["C", "2i", 0.1761, 0.7279, 0.6809], ["C", "2i", 0.1843, 0.2154, 0.169], ["C", "2i", 0.2433, 0.2598, 0.3662], ["C", "2i", 0.2588, 0.8376, 0.0419], ["C", "2i", 0.3293, 0.2393, 0.8661], ["C", "2i", 0.4299, 0.5656, 0.1611], ["C", "2i", 0.4681, 0.3423, 0.6365], ["O", "2i", 0.0261, 0.2429, 0.6484], ["O", "2i", 0.1687, 0.2349, 0.9007], ["O", "2i", 0.1874, 0.8842, 0.9495], ["O", "2i", 0.3859, 0.3982, 0.5485], ["O", "2i", 0.4521, 0.459, 0.1339]], "relaxed_in": "r²SCAN+rVV10", "before_relaxation": {"source": "a measured one from the Crystallography Open Database", "space_group": "P-1", "cell": {"a": 6.968, "b": 10.487, "c": 11.648, "alpha": 79.19, "beta": 84.41, "gamma": 74.07}, "sites": [["N", "2i", 0.1965, 0.1563, 0.3021], ["H", "2i", 0.016, 0.416, 0.424], ["H", "2i", 0.022, 0.909, 0.582], ["H", "2i", 0.043, 0.919, 0.708], ["H", "2i", 0.054, 0.647, 0.897], ["H", "2i", 0.113, 0.418, 0.132], ["H", "2i", 0.139, 0.455, 0.333], ["H", "2i", 0.144, 0.554, 0.739], ["H", "2i", 0.159, 0.16, 0.138], ["H", "2i", 0.228, 0.71, 0.606], ["H", "2i", 0.241, 0.213, 0.448], ["H", "2i", 0.267, 0.728, 0.733], ["H", "2i", 0.331, 0.238, 0.154], ["H", "2i", 0.34, 0.926, 0.225], ["H", "2i", 0.344, 0.919, 0.455], ["H", "2i", 0.351, 0.258, 0.36], ["H", "2i", 0.408, 0.98, 0.701], ["Ga", "2i", 0.4122, 0.9748, 0.3323], ["W", "2i", 0.3938, 0.7537, 0.2043], ["C", "2i", 0.0076, 0.8622, 0.6655], ["C", "2i", 0.0415, 0.3551, 0.1544], ["C", "2i", 0.0676, 0.6152, 0.73], ["C", "2i", 0.0843, 0.3866, 0.3563], ["C", "2i", 0.1228, 0.7468, 0.2898], ["C", "2i", 0.1681, 0.7272, 0.6809], ["C", "2i", 0.2025, 0.2202, 0.1767], ["C", "2i", 0.2359, 0.2473, 0.3768], ["C", "2i", 0.2629, 0.8349, 0.0455], ["C", "2i", 0.3314, 0.2299, 0.8681], ["C", "2i", 0.4438, 0.571, 0.1613], ["C", "2i", 0.4733, 0.3362, 0.6413], ["O", "2i", 0.0237, 0.2567, 0.6595], ["O", "2i", 0.1784, 0.2226, 0.9051], ["O", "2i", 0.1947, 0.8743, 0.957], ["O", "2i", 0.3985, 0.3893, 0.5565], ["O", "2i", 0.4724, 0.4665, 0.1341]]}}, "values": {"formation_energy_eV_per_atom": -0.294, "energy_above_hull_meV_per_atom": 319, "cohesive_energy_eV_per_atom": 4.75, "band_gap_eV": 3.22, "gap_is_direct": true, "least_direct_gap_eV": 3.22, "density_g_per_cm3": 2.26, "volume_Å3_per_atom": 10.37, "magnetic_order": "none", "formation_energy_with_spin_orbit_eV_per_atom": -0.292, "band_gap_with_spin_orbit_eV": 3.15, "least_direct_gap_with_spin_orbit_eV": 3.15, "covalent_groups_of_non_metals_per_formula_unit": {"C7H13N": 1, "CO": 5}, "dimensions_of_bonding": 0, "is_polar": false, "nearest_neighbours_Å": {"H–C": 1.09, "C–O": 1.15, "N–C": 1.49, "H–Ga": 1.55, "H–W": 1.84}, "neighbours": {"N": "3 C at 1.49 Å and 1 Ga at 2.05 Å", "H1, H2, H3, H4, H5, H6, H7, H8, H9, H10, H11, H12 and H15": "1 C at 1.09 Å", "H13": "1 Ga at 1.70 Å and 1 W at 1.84 Å", "H14 and H16": "1 Ga at 1.55 Å", "Ga": "3 H (2 at 1.55 and 1 at 1.70 Å) and 1 N at 2.05 Å [GaH₃N, with angles of 86 to 126°]", "W": "1 H at 1.84 Å and 5 C at 1.99 to 2.05 Å [WHC₅ octahedron, angles 80 to 102°]", "C1, C7 and C8": "2 H at 1.09 Å (108° apart), 1 N at 1.49 Å and 1 C at 1.54 Å (N–C–C 111°)", "C2, C4 and C6": "2 H at 1.09 Å (107 to 108° apart) and 2 C at 1.53 to 1.54 Å (C–C–C 109°)", "C3": "1 H at 1.09 Å and 3 C at 1.53 Å", "C5, C9, C10, C11 and C12": "1 O at 1.15 to 1.16 Å and 1 W at 1.99 to 2.05 Å (O–C–W 176 to 179°)", "O1, O2, O3, O4 and O5": "1 C at 1.15 to 1.16 Å"}, "shortest_distances_of_other_pairs_Å": {"Ga–W": 3.04}, "lowest_mixture_of_other_formulas": [{"formula": "CH4", "space_group": "I-43m", "share_of_atoms": 0.417, "formation_energy_eV_per_atom": -0.258, "structure_is_from": "the Materials Project"}, {"formula": "C", "share_of_atoms": 0.25}, {"formula": "W(NH3)O3", "space_group": "P1", "share_of_atoms": 0.222, "formation_energy_eV_per_atom": -1.387, "structure_is_from": "our own calculations"}, {"formula": "GaO(OH)", "space_group": "Pnma", "share_of_atoms": 0.111, "formation_energy_eV_per_atom": -1.78, "structure_is_from": "the Materials Project"}], "energy_above_that_mixture_meV_per_atom": 319}, "measured": ["The calculation began from the structure of COD 4076911 (Ueno et al., Organometallics, 2002, doi:10.1021/om020288w)."], "notes_on_the_results": {"notes": ["DFT reaches this structure both by itself and after a learned potential has taken the relaxation's first steps. No distortion of lower symmetry was looked for, except any that an order of spins or orbitals brings, so the crystal may be unstable against one.", "Its volume ends 7% smaller than in the measured structure from which it began. The calculation leaves out thermal and zero-point expansion.", "The strongest bonds, judged by their lengths, form separate GaWC₁₂O₅NH₁₆ groups, and the shortest contact between those is H–H at 2.25 Å. Between atoms other than H it is O–O at 2.95 Å.", "The formation energy is relative to N₂ molecules, H₂ molecules, α-Ga, bcc W, graphite and O₂ molecules.", "No moments survive from a start with parallel spins.", "The band gap is direct, at a point near k = (0, 0.17, 0.44). The valence bands are as high at the zone-boundary point k = (0, 0, 0.5), to within 0.01 eV. The conduction bands are as low at the zone-boundary point k = (0, 0.5, 0.5), to within 0.01 eV. Here k is in the reciprocal axes of the conventional cell."]}, "run_times": {"relaxation_and_ground_state": ["The learned potential PET-MAD, first guess at the structure, which DFT may not use (72 atoms): 67 s on 4 vCPUs (AMD EPYC).", "r²SCAN+rVV10 single point, 3 runs (72 atoms, 12 k-points): from 8 s to 29 s (spin-polarised) on 16 vCPUs, summing to 64 s.", "r²SCAN+rVV10 relaxation, 4 runs (72 atoms): from 9 s (12 k-points, 2 steps) to 81 s (12 k-points, 11 steps) on 16 vCPUs, summing to 3.4 min.", "r²SCAN+rVV10 single point with band energies, 2 runs (72 atoms, 12 k-points): 40 s (bands at 62 k-points) and 42 s (bands at 67 k-points) on 16 vCPUs (Intel Xeon).", "r²SCAN+rVV10+SOC single point with band energies (72 atoms, 12 k-points, bands at 12 k-points): 47 s on 16 vCPUs (Intel Xeon).", "Together these used 1.8 vCPU-hours."]}}